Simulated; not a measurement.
{"formula": "La8AgSn2", "space_group": "C2/m", "property": "Mössbauer parameters", "of": {"nucleus": "119Sn"}, "method": {"name": "r²SCAN", "program": "dft", "known_error": "In our tests its isomer shifts missed 27 measured ones by 0.12 mm/s on average, and its splittings were typically a quarter off, and too large for tin(II)."}, "notes": ["The parameters are for atoms at rest. Velocities are for the γ ray of 23.87 keV. The splitting has the sign of eQVzz, for the excited level's tabulated quadrupole moment Q of −132 mb (Stone, IAEA, INDC(NDS)-0833, 2021).", "The isomer shift is against CaSnO₃ or SnO₂, from the density at the nucleus by a straight line that is fitted to the measured shifts of 27 sites. How well it ranks similar crystals hasn't been tested.", "Spin–orbit coupling is left out, which can move the gradients at and beside Sn. In our tests it moved some heavy elements' by next to nothing, and Bi's in Bi₂Se₃ by over half."], "values": {"sites": {"Sn": {"isomer_shift_mm_per_s": 1.84, "quadrupole_splitting_mm_per_s": -0.39, "Vzz_1e21_V_per_m2": 4.54, "asymmetry": 0.46, "Vzz_axis": "at 72° to its shortest bond (to La)"}}}, "structure": {"cell": {"a": 20.297, "b": 5.347, "c": 7.064, "beta": 106.61}, "sites": [["La", "4i", 0.0909, 0, 0.4692], ["La", "4i", 0.1552, 0, 0.9909], ["La", "4i", 0.2845, 0, 0.6934], ["La", "4i", 0.4866, 0, 0.2175], ["Ag", "2a", 0, 0, 0], ["Sn", "4i", 0.3235, 0, 0.2629]], "relaxed_in": "r²SCAN", "starting_structure": "a calculated one from the Alexandria database"}, "ground_state": {"method": "r²SCAN", "program": "dft", "energy_above_hull_meV_per_atom": 42, "magnetic_order": "none"}, "notes_on_the_results": {"notes": ["By Löwdin's projections, Sn's valence shell holds 1.36 s and 3.02 p electrons, of which the p orbital along the axis of Vzz holds 1.01 electrons, and the two across it 1.01 each on average. These counts move charge from anions to cations, so they compare only between sites with like neighbours, and to about 0.03 electron. In our tests an imbalance of under 0.2 electron followed the gradient poorly. In a few test crystals an s electron was worth about +3.6 mm/s of shift, and a p electron −0.4."]}, "run_times": {"this_property": ["r²SCAN single point with electric field gradients, 2 runs (11 atoms): 21 s (243 k-points) and 26 s (576 k-points) on 16 vCPUs (AMD EPYC).", "r²SCAN single point (11 atoms, 243 k-points): 31 s on 16 vCPUs (AMD EPYC).", "Together these used 21 vCPU-minutes."]}}